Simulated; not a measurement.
{"formula": "Se", "space_group": "C222_1", "property": "dielectric response", "method": {"name": "r²SCAN perturbation theory for the field, and r²SCAN+rVV10 finite displacements for the vibrations, at 0 K", "program": "dft", "known_error": "In our tests against measurements, in r²SCAN, electronic permittivities of main-group and closed-shell compounds were typically 4% too high (65 crystals), and static ones under 20 were 4% off (85, mostly measured at room temperature)."}, "notes": ["In our tests on crystals that have gaps under 1.5 eV and no Pb or Bi, the electronic permittivity was up to 40% off.", "The indices and the reflectance, at normal incidence, hold well below the gap and above the vibrations, and the polarisability is by Clausius and Mossotti's relation. A single permittivity is a mean over directions, and the single index and the reflectance follow from the mean electronic permittivity. The principal indices are listed lowest first, and the birefringence is their spread.", "Tensors have x along a and y in the plane of a and b, and a Born tensor is that of the atom at its site's listed position, with a row for each direction of the field.", "The listed frequencies are harmonic, at Γ and transverse, with each degenerate set given once. Stability away from Γ wasn't calculated.", "The static permittivity is for a cell that keeps its shape, so it leaves out any part from a piezoelectric strain.", "The remaining notes are on the crystal's structure and ground state.", "The crystal's relaxation began in space group C2 with 4 atoms in the primitive cell, and ended within 0.03 Å of the higher symmetry of space group C222_1.", "The gap in r²SCAN+rVV10 is typically 20 to 30% too narrow, by our tests."], "caution": "The crystal's structure or ground state is in some doubt; see the notes after the results.", "structure": {"cell": {"a": 5.477, "b": 8.5, "c": 5.02}, "sites": [["Se", "8c", 0.1932, 0.1049, 0.1689]], "relaxed_in": "r²SCAN+rVV10", "starting_structure": "a calculated one from the Alexandria database"}, "values": {"static_permittivity": 8.16, "electronic_permittivity": 7.9, "ionic_permittivity": 0.26, "refractive_index": 2.81, "principal_refractive_indices": [2.535, 2.758, 3.108], "birefringence": 0.573, "reflectance_below_the_gap": 0.226, "electronic_polarisability_Å3_per_formula_unit": 4.86, "static_permittivity_tensor": [[7.67, 0, 0], [0, 6.76, 0], [0, 0, 10.1]], "electronic_permittivity_tensor": [[7.61, 0, 0], [0, 6.43, 0], [0, 0, 9.66]], "born_charges_e": [{"site": "Se", "mean": 0.0, "tensor": [[0, -0.17, 0.08], [-0.54, 0, 0.6], [-0.18, 0.16, 0]]}], "infrared_active_frequencies_cm-1": [56, 105, 127, 139, 213, 296], "permittivity_that_each_adds": [0.13, 0.02, 0.07, 0.0, 0.0, 0.04], "other_optical_frequencies_cm-1": [84, 185, 277], "highest_polar_longitudinal_frequency_cm-1": 298}, "measured": ["Measured on Se (α-monoclinic, P21/c): electronic permittivity 6.1.", "Measured on Se (amorphous): electronic permittivity 5.95 (square of refractive index).", "Measured on Se (amorphous): electronic permittivity 6.6 (298 K).", "Measured on Se (trigonal, P3121): highest zone-centre phonon 237 cm⁻¹ (A1 Raman).", "Measured on Se (trigonal selenium, P3121): highest zone-centre phonon 237 cm⁻¹ (single crystal, A1, Raman).", "Measured on Se (trigonal, P3121): highest zone-centre phonon 29.5 meV (A1 mode, Raman).", "Measured on Se (amorphous): refractive index 2.92 (at 589 nm, 298 K).", "Measured on Se (amorphous, glassy): refractive index 2.94 (at 400 nm).", "Measured on Se (amorphous): refractive index 2.4969 (at 1152 nm, 294 K).", "Measured on Se (trigonal, P3121): size of the birefringence 1.04.", "Measured on Se (amorphous): static permittivity 6 (298 K, at 1 kHz).", "Measured on Se (amorphous): static permittivity 6.15 (298 K, quasi-static).", "Measured on Se (amorphous): static permittivity 6 (approximate)."], "ground_state": {"method": "r²SCAN+rVV10", "program": "dft", "energy_above_hull_meV_per_atom": 39, "magnetic_order": "none"}, "notes_on_the_results": {"notes": ["Of the 0.26 that the ions add to the mean permittivity, 0.13 comes from the vibration at 56 cm⁻¹ (kinetic energy 100% Se), 0.07 from that at 127 cm⁻¹ (100% Se) and 0.04 from that at 296 cm⁻¹ (100% Se). The polar vibrations' mean frequency, weighted by what each adds and taken over inverse squares, is 73 cm⁻¹.", "The remaining notes are on the crystal's structure and ground state.", "Another structure of this formula, a measured one (COD 9008579) in space group P3_221, lies 39 meV per atom below the crystal."]}, "run_times": {"this_property": ["r²SCAN+rVV10 finite-difference Γ-point phonons with their ground state (4 atoms, 128 k-points): 21 s on 16 vCPUs (Intel Xeon).", "r²SCAN DFPT permittivity and Born charges with their ground state (4 atoms, 128 k-points, 336-point k-mesh for the density and further k-points of its own for the field's response): 78 s on 4 vCPUs (Intel Xeon).", "Together these used 11 vCPU-minutes."]}}